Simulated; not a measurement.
{"formula": "CaNiIn2", "space_group": "Cmcm", "property": "relaxed structure and formation energy", "method": {"name": "r²SCAN", "program": "dft", "known_error": "On alloys and other crystals with few anions or none in our tests, it missed measured formation enthalpies by 0.05 eV per atom and volumes by 1.5% on average."}, "notes": ["A learned potential took the relaxation's first steps, and DFT finished it. No distortion of lower symmetry was looked for, except any that an order of spins or orbitals brings, so the crystal may be unstable against one.", "The hull is built from a list of measured and predicted phases of these elements, in the same method. Most of those were relaxed by a learned potential and then loosely by DFT, which in a few left the potential's cell as it was.", "In our tests the cohesive energies of 22 transition metals missed by 0.4 eV per atom on average, and a compound carries its elements' errors in proportion.", "The states at the Fermi level are averaged over about 0.1 eV.", "The formation energy is relative to fcc Ca, ferromagnetic fcc Ni and tetragonal In.", "Our list of phases has no other structure of this formula, so none was compared."], "values": {"formation_energy_eV_per_atom": -0.444, "energy_above_hull_meV_per_atom": 2, "cohesive_energy_eV_per_atom": 3.33, "band_gap_eV": 0.0, "states_at_fermi_level_per_eV_per_atom": 0.46, "unenhanced_sommerfeld_coefficient_mJ_per_K2_per_mol_of_atoms": 1.08, "density_g_per_cm3": 6.4, "volume_Å3_per_atom": 21.31, "magnetic_order": "none", "dimensions_of_bonding": 3, "is_polar": false, "nearest_neighbours_Å": {"Ni–In": 2.66, "Ca–Ni": 2.91}, "neighbours": {"Ca": "3 Ni (1 at 2.91 and 2 at 3.17 Å) and 10 In (4 at 3.29, 2 at 3.37 and 4 at 3.43 Å)", "Ni": "6 In (2 at 2.66 and 4 at 2.71 Å) and 3 Ca (1 at 2.91 and 2 at 3.17 Å)", "In": "3 Ni (1 at 2.66 and 2 at 2.71 Å), 4 In (1 at 2.98, 2 at 3.09 and 1 at 3.27 Å) and 5 Ca (2 at 3.29, 1 at 3.37 and 2 at 3.43 Å)"}, "shortest_distances_of_other_pairs_Å": {"Ca–Ca": 3.98}, "lowest_mixture_of_other_formulas": [{"formula": "CaIn2", "space_group": "P6_3/mmc", "share_of_atoms": 0.75, "formation_energy_eV_per_atom": -0.594, "structure_is_from": "the Materials Project"}, {"formula": "Ni", "share_of_atoms": 0.25}], "energy_above_that_mixture_meV_per_atom": 2}, "structure": {"cell": {"a": 4.314, "b": 10.464, "c": 7.551}, "sites": [["Ca", "4c", 0, 0.0599, 0.25], ["Ni", "4c", 0, 0.7816, 0.25], ["In", "8f", 0, 0.3484, 0.0529]], "relaxed_in": "r²SCAN", "before_relaxation": {"source": "a calculated one from the Materials Project", "space_group": "Cmcm", "cell": {"a": 4.317, "b": 10.503, "c": 7.548}, "sites": [["Ca", "4c", 0, 0.0599, 0.25], ["Ni", "4c", 0, 0.7816, 0.25], ["In", "8f", 0, 0.3487, 0.0529]]}}, "notes_on_the_results": {"notes": ["The relaxed crystal is itself among the listed phases, one from the Materials Project, and the Materials Project or the COD lists a sample in its space group.", "No lower state came from starting with parallel or opposed spins."]}, "run_times": {"relaxation_and_ground_state": ["r²SCAN single point, 8 runs: from 13 s (8 atoms, 240 k-points, light settings) to 2.4 min (8 atoms, 240 k-points, spin-polarised, light settings) on 4 vCPUs (Intel Xeon), summing to 6.3 min.", "r²SCAN single point (8 atoms, 240 k-points, spin-polarised, light settings): 3 s on one H100 GPU.", "r²SCAN single point, 3 runs (16 atoms, spin-polarised, light settings): from 12 s (120 k-points) to 24 s (128 k-points) on 16 vCPUs, summing to 54 s.", "r²SCAN relaxation (8 atoms, 240 k-points, 5 steps): 7 s on one H100 GPU.", "r²SCAN relaxation (8 atoms, 540 k-points, 5 steps): 22 s on 16 vCPUs (AMD EPYC 9R45).", "r²SCAN single point with band energies (8 atoms, 300 k-points, bands at 244 k-points): 43 s on 4 vCPUs (Intel Xeon Platinum 8375C).", "Together these used 48 vCPU-minutes and 11 s of an H100."]}}